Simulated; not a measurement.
{"formula": "PbSn3Te4", "space_group": "Cmmm", "property": "infrared spectrum", "method": {"name": "r²SCAN+rVV10, from the harmonic vibrations at Γ and the Born charges, with the response to a field in r²SCAN", "program": "dft", "known_error": "In our tests of r²SCAN on 200 measured infrared and Raman lines of 41 crystals, half of the frequencies were within 1.6% and nine in ten within 7%, soft ones worst, but no intensity was compared with a measurement."}, "notes": ["By symmetry, the optical modes are 2Ag + 2B1g + B2g + B3g, seen in Raman spectra alone; 4B1u + 5B2u + 5B3u, seen in infrared spectra alone; and Au, seen in neither.", "The lines are at their harmonic, transverse frequencies, and a negative one is imaginary. Stability away from Γ wasn't calculated. Intensities are areas, averaged over directions and for a mole of the formula as it's written. A relative one has the largest as 100, and is null where symmetry forbids the line. Brackets give the direction of the field that is absorbed. Only the main shares of the kinetic energy are given.", "The remaining notes are on the crystal's structure and ground state.", "Without spin–orbit coupling, the gap in r²SCAN+rVV10 of a compound of Pb, Bi or Po can be far wider than the real one, as it is in PbTe and Bi₂Te₃.", "With spin–orbit coupling a gap in r²SCAN+rVV10 is usually too narrow, so it needn't be nearer the real one than the gap without."], "caution": "Some of these results are doubtful; see the notes after them.", "structure": {"cell": {"a": 9.016, "b": 12.749, "c": 4.507}, "sites": [["Pb", "2a", 0, 0, 0], ["Sn", "2b", 0.5, 0, 0], ["Sn", "4f", 0.25, 0.25, 0.5], ["Te", "4h", 0.2554, 0, 0.5], ["Te", "4i", 0, 0.2526, 0]], "relaxed_in": "r²SCAN+rVV10", "starting_structure": "a calculated one from the Alexandria database"}, "values": {"infrared_active_lines": 14, "strongest_line_cm-1": null}, "ground_state": {"method": "r²SCAN+rVV10", "program": "dft", "energy_above_hull_meV_per_atom": 5, "magnetic_order": "none"}, "notes_on_the_results": {"notes": ["In r²SCAN+rVV10 the least direct gap is only 0.10 eV, which is too small for us to rely on the response to a field. So the spectrum's numbers are only as calculated, and the instability is unsure too. None but the number of lines counts as a value.", "The mode at 42i cm⁻¹ would give the strongest line if its frequency were real. The second strongest line, at 47i cm⁻¹, is 97% as strong as the strongest, so a small error could make them change places.", "The Born charges, as means over directions and each element's atoms, are 6.79 for Pb, 7.26 for Sn and −7.14 for Te.", "An imaginary frequency means that in r²SCAN+rVV10 the crystal would distort along that vibration. Moving the atoms along the vibration at 48i cm⁻¹ would lower the space group to Amm2.", "Spin–orbit coupling closes the gap in r²SCAN+rVV10, so these values, which leave it out, may be far off."]}, "run_times": {"this_property": ["r²SCAN+rVV10 finite-difference Γ-point phonons with their ground state (8 atoms, 128 k-points): 56 s on 16 vCPUs (AMD EPYC).", "r²SCAN DFPT permittivity and Born charges with their ground state (8 atoms, 128 k-points, 686-point k-mesh for the density and further k-points of its own for the field's response): 5.0 min on 16 vCPUs (AMD EPYC).", "Together these used 94 vCPU-minutes."]}}